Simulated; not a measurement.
{"formula": "C11H9F3N2O3", "space_group": "P-1", "property": "band gap", "method": {"name": "HSE06, without phonons or spin–orbit coupling, but for the values that name the coupling", "program": "dft", "known_error": ""}, "notes": ["HSE06's band edges were sought on its k-mesh, at points where the ground state's bands lie at or near their edges, and where its own levels pointed to a narrower gap. So a place that symmetry doesn't fix is usually taken from those bands, and is only rough.", "Coordinates of k are in the reciprocal axes of the conventional cell."], "values": {"band_gap_eV": 3.6, "gap_type": "indirect", "valence_top_at": "zone-boundary point k = (0, 0.5, 0)", "conduction_bottom_at": "near k = (0.36, −0.13, 0.08)", "least_direct_gap_eV": 3.71, "least_direct_gap_at": "zone-boundary point k = (0, 0, 0.5)", "band_gap_with_spin_orbit_eV": 3.6}, "structure": {"cell": {"a": 5.456, "b": 7.6, "c": 14.86, "alpha": 100.77, "beta": 93.36, "gamma": 114.59}, "sites": [["C", "2i", -0.0133, 0.2172, 0.3096], ["C", "2i", 0.0196, 0.5989, 0.8157], ["C", "2i", 0.0798, 0.8251, 0.6057], ["C", "2i", 0.0958, 0.6562, 0.7268], ["C", "2i", 0.2304, 0.739, 0.5589], ["C", "2i", 0.2278, 0.7527, 0.1641], ["C", "2i", 0.2477, 0.5726, 0.6782], ["C", "2i", 0.262, 0.5846, 0.1953], ["C", "2i", 0.2686, 0.3312, 0.098], ["C", "2i", 0.3166, 0.6139, 0.5941], ["C", "2i", 0.3421, 0.1988, 0.0307], ["H", "2i", 0.0167, 0.9224, 0.5764], ["H", "2i", 0.1007, 0.1497, 0.2714], ["H", "2i", 0.181, 0.5729, 0.8492], ["H", "2i", 0.2013, 0.1423, 0.9658], ["H", "2i", 0.3103, 0.4737, 0.7066], ["H", "2i", 0.3292, 0.071, 0.0571], ["H", "2i", 0.363, 0.6448, 0.2674], ["H", "2i", 0.4345, 0.5497, 0.5567], ["H", "2i", 0.4532, 0.7192, 0.9834], ["O", "2i", 0.0146, 0.2471, 0.1208], ["O", "2i", 0.2153, 0.883, 0.4361], ["O", "2i", 0.433, 0.7007, 0.4292], ["N", "2i", 0.2975, 0.7773, 0.4689], ["N", "2i", 0.4207, 0.514, 0.136], ["F", "2i", 0.0757, 0.8168, 0.2168], ["F", "2i", 0.1016, 0.6955, 0.0755], ["F", "2i", 0.4681, 0.9096, 0.169]], "relaxed_in": "r²SCAN+rVV10", "starting_structure": "a measured one from the Crystallography Open Database"}, "ground_state": {"method": "r²SCAN+rVV10", "program": "dft", "energy_above_hull_meV_per_atom": 389, "band_gap_eV": 2.63, "magnetic_order": "none"}, "notes_on_the_results": {"notes": ["Spin–orbit coupling doesn't change the gap in r²SCAN on this structure, and so is taken not to change HSE06's.", "The remaining notes are on the crystal's structure and ground state.", "Its volume ends 10% smaller than in the measured structure from which it began. The calculation leaves out thermal and zero-point expansion."]}, "run_times": {"this_property": ["HSE06 single point with band energies (56 atoms, 24 k-points, bands at 5 k-points): 51 s on 32 vCPUs (Intel Xeon).", "r²SCAN single point, 2 runs (56 atoms): 14 s (96 k-points) and 18 s (24 k-points) on 16 vCPUs.", "r²SCAN single point with band energies, 2 runs (56 atoms, 24 k-points): 11 s (bands at 46 k-points) and 17 s (bands at 84 k-points) on 16 vCPUs (AMD EPYC).", "r²SCAN+SOC single point with band energies (56 atoms, 24 k-points, with a search for the band edges over many further k-points): 32 s on 16 vCPUs (Intel Xeon).", "Together these used 52 vCPU-minutes.", "Of these, the runs added for a study of the band edges with spin–orbit coupling (methods run: r²SCAN, r²SCAN+SOC) used 25 vCPU-minutes.", "A calculation may also rest on runs that weren't added for it."]}}